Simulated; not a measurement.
{"formula": "BaP10", "space_group": "Cmc2_1", "property": "Seebeck coefficient against doping and temperature", "of": {"carriers": "electrons"}, "method": {"name": "Boltzmann equation at a constant relaxation time, on HSE06's bands with spin–orbit coupling, as our own script fitted them to its levels and r²SCAN's", "program": "The DFT code and BoltzTraP2 26.3.1", "known_error": "In our only tests with gaps over 1 eV in r²SCAN, on three oxides and TiCoSb, whose gaps reach 2.2 eV, it fell short of all 14 measured coefficients, typically by a third. Our checks add no k-points between the lines that a note describes, so a value can occasionally be off by several times what they show, above all where many bands cross near an edge, as in a supercell."}, "notes": ["Each mass is that of one parabolic band with as many electrons and the same conductivity or Seebeck coefficient.", "The values without an axis are for grains of all orientations side by side.", "While one sign of carrier conducts, the coefficient depends on how the relaxation time changes with energy, and not on its length. The second set of values has scattering in proportion to the density of states, which in doped crystals missed measurements by more, nearly always falling short, and sometimes had the wrong sign.", "The highest power factor is sought among the dopings of 10¹⁷ to 10²¹ per cm³ that give the coefficient the carriers' own sign, and leave the Fermi level within 0.5 eV of the gap.", "Doping only moves the Fermi level in the static crystal's bands, which is crude at 10²¹ per cm³. Phonon drag and polarons are left out, and whether the crystal can be so doped or so heated isn't calculated.", "The remaining notes are on the crystal's structure and ground state.", "The gap in r²SCAN is typically 20 to 30% too narrow, by our tests."], "values": {"net_doping_per_cm3": [1e+18, 1e+19, 1e+20, 1e+21], "seebeck_coefficient_microvolt_per_K": {"300 K": [-634, -436, -243, -81], "600 K": [-715, -516, -319, -132], "900 K": [-752, -554, -356, -160]}, "seebeck_coefficient_with_scattering_by_density_of_states_microvolt_per_K": {"300 K": [-580, -382, -191, -64], "600 K": [-683, -485, -290, -125], "900 K": [-737, -539, -342, -158]}, "seebeck_coefficient_by_axis_microvolt_per_K": {"a": {"300 K": [-607, -409, -213, -38], "600 K": [-683, -484, -288, -111], "900 K": [-739, -541, -344, -165]}, "b": {"300 K": [-692, -494, -299, -117], "600 K": [-755, -556, -358, -155], "900 K": [-773, -574, -375, -170]}, "c": {"300 K": [-639, -441, -247, -83], "600 K": [-713, -515, -318, -126], "900 K": [-742, -544, -346, -146]}}, "conductivity_over_relaxation_time_1e18_per_ohm_m_s": {"300 K": [0.024, 0.24, 2.3, 16], "600 K": [0.018, 0.18, 1.7, 15], "900 K": [0.015, 0.15, 1.5, 13]}, "conductivity_over_relaxation_time_by_axis_1e18_per_ohm_m_s": {"a": {"300 K": [0.034, 0.33, 3.1, 15], "600 K": [0.019, 0.19, 1.8, 13], "900 K": [0.015, 0.15, 1.4, 12]}, "b": {"300 K": [0.014, 0.14, 1.5, 17], "600 K": [0.016, 0.16, 1.6, 17], "900 K": [0.016, 0.16, 1.6, 15]}, "c": {"300 K": [0.023, 0.23, 2.3, 17], "600 K": [0.018, 0.18, 1.8, 15], "900 K": [0.015, 0.15, 1.5, 13]}}, "undoped_seebeck_coefficient_microvolt_per_K": {"900 K": -102}, "undoped_seebeck_coefficient_with_scattering_by_density_of_states_microvolt_per_K": {"900 K": 138}, "undoped_seebeck_coefficient_by_axis_microvolt_per_K": {"a": {"900 K": 13}, "b": {"900 K": -304}, "c": {"900 K": -40}}, "undoped_conductivity_over_relaxation_time_1e18_per_ohm_m_s": {"900 K": 7.6e-05}, "undoped_conductivity_over_relaxation_time_by_axis_1e18_per_ohm_m_s": {"a": {"900 K": 8e-05}, "b": {"900 K": 6.9e-05}, "c": {"900 K": 7.8e-05}}, "undoped_carriers_of_each_sign_per_cm3": {"900 K": 2700000000000000.0}, "fermi_level_above_the_conduction_band_bottom_eV": {"300 K": [-0.13, -0.07, -0.01, 0.09], "600 K": [-0.32, -0.2, -0.08, 0.07], "900 K": [-0.52, -0.34, -0.16, 0.04]}, "conductivity_mass_in_electron_masses": {"300 K": [1.2, 1.2, 1.2, 1.7], "600 K": [1.6, 1.6, 1.6, 1.9], "900 K": [1.9, 1.9, 1.9, 2.1]}, "seebeck_mass_in_electron_masses": {"300 K": [3.0, 3.0, 3.0, 2.8], "600 K": [2.8, 2.8, 2.8, 2.6], "900 K": [2.5, 2.5, 2.4, 2.2]}, "highest_power_factor_over_relaxation_time_1e10_W_per_m_K2_s": {"300 K": 16, "600 K": 28, "900 K": 35}, "doping_at_that_power_factor_per_cm3": {"300 K": 3e+20, "600 K": 6e+20, "900 K": 8e+20}, "seebeck_coefficient_at_that_power_factor_microvolt_per_K": {"300 K": -165, "600 K": -177, "900 K": -183}, "gap_of_these_bands_eV": 1.93}, "structure": {"cell": {"a": 6.485, "b": 12.864, "c": 12.119}, "sites": [["Ba", "4a", 0, 0.1868, 0], ["P", "4a", 0, 0.0682, 0.4482], ["P", "4a", 0, 0.0907, 0.726], ["P", "4a", 0, 0.1879, 0.5779], ["P", "4a", 0, 0.3901, 0.4005], ["P", "4a", 0, 0.4087, 0.2234], ["P", "4a", 0, 0.4471, 0.9404], ["P", "8b", 0.2453, 0.3746, 0.8409], ["P", "8b", 0.2496, 0.0228, 0.1906]], "relaxed_in": "r²SCAN", "starting_structure": "a calculated one from the Materials Project"}, "ground_state": {"method": "r²SCAN", "program": "dft", "energy_above_hull_meV_per_atom": 0, "magnetic_order": "none"}, "notes_on_the_results": {"notes": ["The bands are r²SCAN's, corrected by a fit to HSE06's own levels at 36 k-points. Near the edges the fit misses a point that is left out of it by about 8 meV, on average.", "The bands have a gap of 1.93 eV, against a gap of 1.47 eV in r²SCAN with spin–orbit coupling.", "The sums count the calculated bands' states within 1.2 eV of the band edges, with BoltzTraP2's limit on the Fermi function's argument (fd._FD_XMAX) set to 60. For the second set, our script finds the mean squared velocity at each energy in bins of 0.005 meV, on up to eight randomly shifted k-meshes.", "BoltzTraP2 interpolated the bands from 357 k-points that symmetry leaves distinct, and misses further points near the edges by about 2 meV. The crystal's lattice planes lie up to 12.1 Å apart, so each k-point near a band edge was put on a line of 12 across the zone, at right angles to those planes. As a check, the sums were repeated with lines of half as many, and with a Fourier series that is smoother from one line to the next, each time with other random shifts. That changes the given tables of Seebeck coefficients and conductivities by 4% or less, with a coefficient's size taken as at least 86 μV/K and at most 500.", "The undoped values hang on the gap, and the coefficient above all on the assumption that electrons and holes have the same relaxation time. At 900 K the two sets disagree even in its sign, so the bands alone don't settle it. At 900 K they hold only for a perfect crystal, since a real one's defects can outnumber so few carriers. At 300 and 600 K so few carriers cross the gap that they aren't given."]}, "run_times": {"this_property": ["r²SCAN+SOC single point with band energies, 7 runs (22 atoms, 24 k-points): from 23 s (bands at 6 k-points) to 8.2 min (bands at 102 k-points) on 16 vCPUs, summing to 19 min.", "Gaussian-process model of a hybrid's correction to the bands, 3 runs: 1 to 2 s each on 4 vCPUs (Intel Xeon), summing to 5 s.", "HSE06+SOC single point with band energies, 2 runs (22 atoms, 12 k-points, light settings): 3.9 min (bands at 12 k-points) and 6.0 min (bands at 18 k-points) on 32 vCPUs (AMD EPYC).", "BoltzTraP2, band interpolation and Boltzmann transport, 3 runs (22 atoms, 34 bands): from 25 s to 32 s (both of those: 357 irreducible k-points) on 4 vCPUs (AMD EPYC), summing to 87 s.", "Together these used 10 vCPU-hours."]}}